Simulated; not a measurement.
{"formula": "Ca3IrO6", "space_group": "R-3", "property": "surface energy and band edges", "of": {"face": "(1 0 -1 1)", "terminations": ["O, with Ca at 0.24 Å beneath it as cut", "CaO2, with Ir at 0.43 Å beneath it as cut"]}, "method": {"name": "r²SCAN on a slab", "program": "dft"}, "notes": ["The cut breaks 14.1 Ca–O (2.29 to 2.42 Å) and 2.4 Ir–O (1.94 Å) bonds per nm², for the two new faces together.", "The slab's two sides differ, so its energy and stress are their means, and any pair of numbers is in the order of the terminations.", "The slab is bare and stoichiometric. A learned potential (PET-OMat) chose its cut.", "The values leave out spin–orbit coupling.", "The remaining notes are on the crystal's structure and ground state.", "With spin–orbit coupling a gap in r²SCAN is usually too narrow, so it needn't be nearer the real one than the gap without.", "The magnetic orders were compared without spin–orbit coupling, which is strong on Ir, and can change which is lowest.", "r²SCAN can choose the wrong magnetic order, or give one to a crystal that really has none."], "caution": "Some of these results are doubtful; see the notes after them.", "values": {"mean_surface_energy_J_per_m2": null, "ionisation_energy_eV": null, "electron_affinity_eV": null}, "structure": {"cell": {"a": 9.363, "c": 10.912}, "sites": [["Ca", "18f", 0.042, 0.2697, 0.204], ["Ir", "3a", 0, 0, 0], ["Ir", "3b", 0, 0, 0.5], ["O", "18f", 0.027, 0.1786, 0.8956], ["O", "18f", 0.027, 0.1861, 0.4034]], "relaxed_in": "r²SCAN", "starting_structure": "a calculated one from the Open Quantum Materials Database", "slab": {"atoms": 60, "thickness_A": 19.5, "surface_cell": {"a": 6.52, "b": 6.52, "gamma": 91.9}}}, "ground_state": {"method": "r²SCAN", "program": "dft", "energy_above_hull_meV_per_atom": 0, "magnetic_order": "ferrimagnetic"}, "notes_on_the_results": {"notes": ["As cut, the slab has an electric field inside, from a polar cut or from charge that passes between its sides, and it wasn't relaxed. Another termination of this face needn't have one. Such a field tilts a slab's levels, and makes its energy depend on its thickness. So its figures are unreliable, and none is given as a value.", "The remaining notes are on the crystal's structure and ground state.", "Its opposed Ir moments are equal, as in an antiferromagnet, and it counts as ferrimagnetic only because no symmetry relates their sites.", "Without a U, the gap in r²SCAN of a compound with moments on an open d shell can be several times too narrow."], "on_the_method": {"known_error": "None applies, since it gives no value."}}, "run_times": {"this_property": ["The learned potential PET-OMat, first guess at the structure, which DFT may not use (20 atoms): 8 s on 4 vCPUs (Intel Xeon).", "The learned potential PET-OMat, screening and relaxations of candidate slabs, 4 runs: from 58 s (at most 96 atoms, 1 face) to 7.2 min (at most 96 atoms, 12 faces) on 16 vCPUs, summing to 15 min.", "r²SCAN relaxation in a fixed cell, 6 runs (spin-polarised, cell with vacuum): from 56 s (60 atoms, 6 k-points, 5 steps) to 4.8 min (120 atoms, 9 k-points, 7 steps) on 16 vCPUs (AMD EPYC), summing to 16 min.", "r²SCAN single point, 20 runs (spin-polarised): from 14 s (20 atoms, 72 k-points) to 11 min (60 atoms, 81 k-points, cell with vacuum) on 16 vCPUs (AMD EPYC), summing to 55 min.", "r²SCAN single point (20 atoms, 4×4×4 k-mesh, spin-polarised): 14 s on 4 vCPUs (AMD EPYC).", "r²SCAN single point (100 atoms, 54 k-points, spin-polarised, cell with vacuum): 13 min on 32 vCPUs (AMD EPYC).", "r²SCAN single point with band energies, 3 runs (spin-polarised, cell with vacuum): from 3.9 min (100 atoms, 15 k-points, bands at 17 k-points) to 7.3 min (100 atoms, 20 k-points, bands at 17 k-points) on 16 vCPUs (AMD EPYC), summing to 16 min.", "r²SCAN single point with band energies (20 atoms, 32 k-points, bands at 1 k-point, spin-polarised): 13 s on 4 vCPUs (AMD EPYC).", "HSE06 single point (20 atoms, 32 k-points, spin-polarised): 30 s on 16 vCPUs (AMD EPYC).", "HSE06 single point, unfinished, 2 runs (60 atoms, 6 k-points, spin-polarised, cell with vacuum): 6.7 h each on 16 vCPUs (AMD EPYC).", "HSE06 single point (80 atoms, 4 k-points, spin-polarised, cell with vacuum): 78 min on 32 vCPUs (AMD EPYC).", "Together these used 289 vCPU-hours.", "These runs were for 5 cuts of its faces together."]}}